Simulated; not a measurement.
{"formula": "Sc3ZrAl4", "space_group": "Pmma", "property": "electric field gradients and quadrupole couplings", "method": {"name": "r²SCAN", "program": "dft", "known_error": "In our tests on 74 crystals, none a known magnet or with a U, 83 quadrupole couplings lay typically 10% from the measured ones, but small ones can be far off, and in four salts with nearly degenerate d orbitals Fe's Mössbauer splittings were mostly 1.6 to 3 times too large."}, "notes": ["The gradients are for atoms at rest. Vzz is the tensor's principal value of largest size. A coupling is the size of eQVzz/h, for the isotope's tabulated quadrupole moment Q (Stone, IAEA, INDC(NDS)-0833, 2021). A site's number counts its element's sites in the structure's order.", "The gradients are those of the magnetic state, whose order, uneven filling of the orbitals or slight distortion can give a site a gradient or an asymmetry that the structure's symmetry forbids. Where it makes a site's atoms differ, the largest is given. An NQR line leaves out the hyperfine field of that order, which would split it."], "caution": "Some of these results are doubtful; see the notes after them.", "structure": {"cell": {"a": 9.749, "b": 6.163, "c": 5.126}, "sites": [["Sc", "2a", 0, 0, 0], ["Sc", "2e", 0.25, 0, 0.3604], ["Sc", "2f", 0.25, 0.5, 0.3653], ["Zr", "2b", 0, 0.5, 0], ["Al", "4h", 0, 0.2508, 0.5], ["Al", "4k", 0.25, 0.2494, 0.8494]], "relaxed_in": "r²SCAN", "starting_structure": "a calculated one from the Alexandria database"}, "values": {"sites": {"Sc1": {"Vzz_1e21_V_per_m2": -2.03, "asymmetry": 0.29, "isotope": "45Sc", "quadrupole_coupling_size_MHz": 10.8, "highest_NQR_line_MHz": 2.3}, "Sc2": {"Vzz_1e21_V_per_m2": -0.91, "asymmetry": 0.23, "isotope": "45Sc", "quadrupole_coupling_size_MHz": 4.84, "highest_NQR_line_MHz": 1.03}, "Sc3": {"Vzz_1e21_V_per_m2": 0.51, "asymmetry": 0.93, "isotope": "45Sc", "quadrupole_coupling_size_MHz": 2.74, "highest_NQR_line_MHz": 0.532}, "Zr": {"Vzz_1e21_V_per_m2": 2.28, "asymmetry": 0.34, "isotope": "91Zr", "quadrupole_coupling_size_MHz": 9.7, "highest_NQR_line_MHz": 2.85}, "Al1": {"Vzz_1e21_V_per_m2": -2.53, "asymmetry": 0.31, "Vzz_axis": "at 50° to its shortest bond (to Sc)", "isotope": "27Al", "quadrupole_coupling_size_MHz": 8.96, "highest_NQR_line_MHz": 2.64}, "Al2": {"Vzz_1e21_V_per_m2": 1.22, "asymmetry": 0.41, "Vzz_axis": "along b (towards a neighbouring Al)", "isotope": "27Al", "quadrupole_coupling_size_MHz": 4.31, "highest_NQR_line_MHz": 1.25}}}, "ground_state": {"method": "r²SCAN", "program": "dft", "energy_above_hull_meV_per_atom": 33, "magnetic_order": "antiferromagnetic"}, "notes_on_the_results": {"notes": ["By Löwdin's projections, Al1's p orbital along the axis of Vzz holds 0.98 electrons, and the two across it 0.75 each on average; Al2's p orbital along the axis of Vzz holds 0.77 electrons, and the two across it 0.86 each on average. These counts move charge from anions to cations, so they compare only between sites with like neighbours, and to about 0.03 electron. In our tests such counts followed large changes of a gradient, but not always those of about 10%.", "At Sc1, Sc2, Sc3 and Zr, a coarser mesh of k-points may change the gradient by up to a quarter, or by 0.04 × 10²¹ V/m² where it is small.", "Where the asymmetry is near 1, Vzz's sign and axis say little.", "The remaining notes are on the crystal's structure and ground state.", "DFT often gives a metal weak moments that the real one lacks, so this one's may not be real."]}, "run_times": {"this_property": ["r²SCAN single point with electric field gradients, 2 runs (32 atoms, spin-polarised): 70 s (90 k-points) and 1.8 min (168 k-points) on 16 vCPUs (AMD EPYC).", "r²SCAN single point (32 atoms, 144 k-points, spin-polarised): 2.4 min on 16 vCPUs (AMD EPYC).", "Together these used 85 vCPU-minutes."]}}